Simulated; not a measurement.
{"formula": "HfV2", "space_group": "Fd-3m", "property": "the elastic constants, and the bulk, shear and Young's moduli", "method": {"name": "small strains, starting from the crystal as relaxed in vdW-DF-cx", "program": "VASP 6.6.1", "run_in": "vdW-DF-cx", "as_run": ["VASP strained the relaxed crystal, in vdW-DF-cx."], "in_general": "The cell is strained slightly along each independent direction, its atoms are relaxed, and the elastic constants are read from the stresses, in the ground state's own method and magnetic order. The moduli are Hill's means for a dense polycrystal at 0 K. They say how a perfect crystal gives at first, and nothing of when it yields or breaks. Our DFT code, VASP or ABINIT gives the forces and stresses, and our own scripts fit the constants to them. Outside our DFT code they also relax the atoms, and they correct VASP's stress for its cutoff."}, "notes": ["VASP strained the relaxed crystal, in vdW-DF-cx."], "structure": {"origin_choice": 2, "cell": {"a": 7.224}, "sites": [["Hf", "8a", 0.125, 0.125, 0.125], ["V", "16d", 0.5, 0.5, 0.5]], "relaxed_in": "vdW-DF-cx", "starting_structure": "a measured one from the Crystallography Open Database"}, "values": {"bulk_modulus_in_GPa": 155, "shear_modulus_in_GPa": 4, "Young's_modulus_in_GPa": 11}, "notes_on_the_results": {"notes": ["Elastic constants in GPa (atoms relaxed under strains of about 2%): C₁₁ = 163, C₁₂ = 152, C₄₄ = 2.6.", "A polycrystal, by Hill's mean: bulk modulus 155 GPa, shear modulus 3.6 GPa, Young's modulus 10.7 GPa, Poisson's ratio 0.49."]}, "run_times": {"this_calculation": ["The learned potential PET-OMat, finite-difference Hessian to precondition DFT's relaxation, 2 runs (6 atoms): 9 to 10 s each on 4 vCPUs (Intel Xeon).", "VASP, vdW-DF-cx relaxation in a fixed cell for the elastic constants, 2 runs (6 atoms, 13×13×13 k-mesh, 3 steps): 9.2 to 10 min each on 16 vCPUs (AMD EPYC).", "Together these used 5.2 vCPU-hours."]}}